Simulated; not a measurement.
{"formula": "Mn2Pd4AlSn", "space_group": "R-3m", "property": "relaxed structure and formation energy", "method": {"name": "r²SCAN", "program": "dft", "known_error": "On magnetic metals in our tests, it missed measured formation enthalpies by 0.08 eV per atom and volumes by 2% on average. Its competing phases and elements may have used any of our builds. Put on one zero, their energies agreed within 0.13 meV per atom in nine of ten, but about one magnetic run in fifty ended in another state."}, "notes": ["A learned potential took the relaxation's first steps, and DFT finished it. No distortion of lower symmetry was looked for, except any that an order of spins or orbitals brings, so the crystal may be unstable against one.", "The values with spin–orbit coupling rest on a further run, with no atom moved and the spins started along c. All the others leave it out.", "The hull is built from a list of measured and predicted phases of these elements, in the same method. Most of those were relaxed by a learned potential and then loosely by DFT, which in a few left the potential's cell as it was.", "In our tests the cohesive energies of 22 transition metals missed by 0.4 eV per atom on average, and a compound carries its elements' errors in proportion.", "The states at the Fermi level are averaged over about 0.1 eV.", "A label such as Pd1 counts that element's sites, in the structure's order.", "Our list of phases has no other structure of this formula, so none was compared.", "r²SCAN puts grey tin, the reference for Sn, about 0.1 eV per atom too far below white tin, the metal (against the real difference in Mehl et al., arXiv:2010.07168). So a metal's formation energy can be about 0.1 eV too high for each Sn atom, as our fit to measured intermetallics also finds, with a wide scatter. That changes its energy above the hull only where elemental Sn is a competing phase.", "r²SCAN can give a metal moments that are too large, or that the real one lacks, and can choose the wrong order."], "structure": {"cell": {"a": 4.424, "c": 21.864}, "sites": [["Mn", "6c", 0, 0, 0.2507], ["Pd", "6c", 0, 0, 0.1184], ["Pd", "6c", 0, 0, 0.3711], ["Al", "3a", 0, 0, 0], ["Sn", "3b", 0, 0, 0.5]], "relaxed_in": "r²SCAN", "before_relaxation": {"source": "a calculated one, made by putting other elements into a structure from the Materials Project or the Crystallography Open Database and relaxing it with the learned potential PET-OMat", "space_group": "R-3m", "cell": {"a": 4.449, "c": 21.929}, "sites": [["Mn", "6c", 0, 0, 0.2505], ["Pd", "6c", 0, 0, 0.1177], ["Pd", "6c", 0, 0, 0.3712], ["Al", "3a", 0, 0, 0], ["Sn", "3b", 0, 0, 0.5]]}}, "values": {"formation_energy_eV_per_atom": -0.623, "energy_above_hull_meV_per_atom": 9, "cohesive_energy_eV_per_atom": 4.34, "band_gap_eV": 0.0, "states_at_fermi_level_per_eV_per_atom": 0.33, "unenhanced_sommerfeld_coefficient_mJ_per_K2_per_mol_of_atoms": 0.79, "density_g_per_cm3": 9.16, "volume_Å3_per_atom": 15.44, "magnetic_order": "ferromagnetic", "kind_of_order_is_decided_in_this_method": true, "net_moment_μB_per_formula_unit": 8.86, "formation_energy_with_spin_orbit_eV_per_atom": -0.619, "band_gap_with_spin_orbit_eV": 0.0, "states_at_fermi_level_with_spin_orbit_per_eV_per_atom": 0.34, "dimensions_of_bonding": 3, "is_polar": false, "nearest_neighbours_Å": {"Pd–Al": 2.59, "Mn–Pd": 2.63, "Pd–Sn": 2.76}, "neighbours": {"Mn": "8 Pd at 2.63 to 2.89 Å, 3 Al at 3.13 Å and 3 Sn at 3.15 Å", "Pd1": "1 Al at 2.59 Å, 4 Mn (3 at 2.67 and 1 at 2.89 Å), 3 Sn at 2.76 Å and 3 Pd at 3.10 Å", "Pd2": "4 Mn (1 at 2.63 and 3 at 2.74 Å), 3 Al at 2.68 Å, 1 Sn at 2.82 Å and 6 Pd (3 at 3.04 and 3 at 3.10 Å)", "Al": "8 Pd (2 at 2.59 and 6 at 2.68 Å) and 6 Mn at 3.13 Å", "Sn": "8 Pd (6 at 2.76 and 2 at 2.82 Å) and 6 Mn at 3.15 Å"}, "lowest_mixture_of_other_formulas": [{"formula": "Pd2MnSn", "space_group": "Fm-3m", "share_of_atoms": 0.5, "formation_energy_eV_per_atom": -0.529, "structure_is_from": "the Materials Project"}, {"formula": "PdAl", "space_group": "P2_13", "share_of_atoms": 0.25, "formation_energy_eV_per_atom": -0.926, "structure_is_from": "the Materials Project"}, {"formula": "MnPd", "space_group": "P4/mmm", "share_of_atoms": 0.25, "formation_energy_eV_per_atom": -0.544, "structure_is_from": "the Materials Project"}], "energy_above_that_mixture_meV_per_atom": 9}, "notes_on_the_results": {"notes": ["The formation energy is relative to antiferromagnetic δ-Mn (lower in r²SCAN than its usual form), fcc Pd (ferromagnetic in r²SCAN, unlike the real metal; the moments lower that metal by about 10 meV per Pd atom), fcc Al and grey Sn."]}, "run_times": {"relaxation_and_ground_state": ["r²SCAN single point, 4 runs (8 atoms, spin-polarised): from 9 s (108 k-points) to 19 s (392 k-points, light settings) on 4 vCPUs, summing to 57 s.", "r²SCAN single point, 8 runs (spin-polarised): from 8 s to 52 s (both of those: 16 atoms, 196 k-points, light settings) on 16 vCPUs, summing to 3.0 min.", "r²SCAN single point (16 atoms, 432 k-points, spin-polarised): 4 s on one H100 GPU.", "r²SCAN relaxation, 2 runs (spin-polarised, 4 steps): 11 s (8 atoms, 338 k-points) and 1.8 min (16 atoms, 432 k-points) on 16 vCPUs (Intel Xeon).", "r²SCAN relaxation (8 atoms, 864 k-points, spin-polarised, 4 steps): 45 s on 4 vCPUs (AMD EPYC).", "r²SCAN relaxation (16 atoms, 144 k-points, spin-polarised, 5 steps): 4 s on one H100 GPU.", "r²SCAN single point with band energies (8 atoms, 864 k-points, bands at 180 k-points, spin-polarised): 32 s on 4 vCPUs (AMD EPYC 9R45).", "r²SCAN single point with density of states (8 atoms, 196 k-points, 1,568-point k-mesh for the density of states, spin-polarised): 12 s on 16 vCPUs (Intel Xeon).", "r²SCAN+SOC single point with density of states (8 atoms, 196 k-points, 1,568-point k-mesh for the density of states): 51 s on 16 vCPUs (AMD EPYC).", "Together these used 1.7 vCPU-hours and 8 s of an H100."]}}